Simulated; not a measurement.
{"reaction": "TiH4 + H2O → TiH3(OH) + H2", "what": "Exchange of H in titanium tetrahydride with H2O, in the gas", "ligands": {"OH": "hydroxo"}, "about": "Each species is calculated as one uncharged molecule in vacuum, in its lowest form found, whatever its form in a real solid, liquid or vapour. Molecules are chosen to fill series, and some have never been made.", "series": ["Exchange of H in MH4 with H2O, in the gas", "Exchange of X in TiX4 with H2O, in the gas", "Exchange of H in TiH4 with a co-reactant, in the gas"], "method": {"program": "The DFT code, in Gaussian basis sets, with all electrons and scalar relativity (X2C).", "structures": "Shapes, conformers and spins were searched with the learned potential OrbMol-v2. The lowest few of each spin were then relaxed in PBE0-D3(BJ), which also gave the harmonic vibrations. That used x2c-TZVPPall on C and H, and the energies' basis on other atoms.", "energies": "Single points on those structures, each with a search for lower electronic states, in x2c-TZVPPall (quadruple zeta from K on) with added diffuse functions, and with no counterpoise correction. Open shells are unrestricted, and so is a singlet where that lowers it. Each species has the spin that is lowest in ωB97M-V, which is the main method. ωB97M(2) is a double hybrid.", "CCSD(T)": "On restricted Hartree–Fock orbitals, in x2c-TZVPPall, plus MP2's change on going to x2c-QZVPPall with added diffuse functions. Hf to Hg instead have cc-pwCVTZ-PP and cc-pwCVQZ-PP, with core potentials. The valence is correlated, with any shells just under it, and the rest is frozen. It isn't extrapolated to a complete basis.", "thermal_terms": "An ideal gas at 1 bar, of rigid rotors with PBE0-D3(BJ)'s unscaled harmonic vibrations. The entropy of modes under about 100 cm⁻¹ is damped by Grimme's formula. Only one conformer counts, so entropies and free energies of floppy molecules are rough. All the methods share these terms, and the spin–orbit shift.", "charges_and_bond_orders": "Intrinsic charges and spin populations come from the DFT code's own form of intrinsic atomic orbitals, and bond orders are Wiberg–Mayer indices in similar orbitals.", "spin_orbit_coupling": "Only degenerate radicals' first-order lowering is counted, from their PBE0 orbitals, or for a free atom from the DFT code's built-in PBE atom."}, "check_against_measurements": "This reaction counts as unchecked, as the check had too few cases like it. On 30 measured exchange enthalpies (nearly all the mean, per ligand, of replacing all of a centre's halides, methyls or hydrides with HF or water), ωB97M-V is off by a mean of 5 kJ/mol (11%), and passes the marks that were set beforehand.", "check_of_the_search": "Of 139 random reactions that were searched again, with 2.5 times the effort and other random starts, 0 of 263 species and 2 of 32 saddles came out over 4 kJ/mol lower. The largest fall in a barrier was 41 kJ/mol (13%). The reaction enthalpies moved by a mean of 0.1 kJ/mol (0.04%). That leaves out 1 whose repeat hadn't ended.", "products_less_reactants": {"enthalpy_at_298_K_kJ_per_mol": {"ωB97M-V": -193.3, "PBE0-D3(BJ)": -192.9, "r²SCAN-D4": -208.5, "ωB97M(2)": -206.9, "CCSD(T)": -203.9}, "agreement": "The 5 values agree on its sign. They span 16 kJ/mol, or 8% of ωB97M-V's.", "its_parts_kJ_per_mol": {"ωB97M-V electronic energy": -184.7, "spin–orbit shift": 0.0, "PBE0-D3(BJ) zero-point energy": -11.9, "heating to 298 K": 3.4}, "PBE0-D3(BJ)_entropy_at_298_K_J_per_mol_K": 3, "ωB97M-V_Gibbs_energy_at_1_bar_kJ_per_mol": {"298 K": -194, "500 K": -194, "700 K": -194}, "D3(BJ)_dispersion's_part_of_PBE0's_value_kJ_per_mol": -1.3}, "barrier": {"path": "One step, in the reactant's spin, in which one molecule of the co-reactant binds to the centre, and passes a hydrogen to the leaving ligand's donor atom. No other mechanism was searched, and one may be faster. Any complex of the two reactants isn't calculated here. Where a Lewis acid meets a base such as NH3 or H2O, the barrier from their complex can be higher by 100 kJ/mol or more.", "search": "It's the lowest found in 16 tries with the learned potential OrbMol-v2, refined in PBE0-D3(BJ). It was followed downhill to both sides in PBE0-D3(BJ) too.", "check_against_measurements": "This kind of step is unchecked, as the check had no such case. A check on 9 measured activation energies (of β-hydride elimination from alkyls of B, Al and Ga, and of the decay of SiH4, Si2H6 and GeH4) missed its marks, as only 5 gave a saddle in PBE0. With ωB97M-V added for such saddles, 9 of the same cases give one, and ωB97M-V is off by a mean of 10 kJ/mol (6.3%), and most on Si2H6, whose saddle lies under its products. Its changes between like molecules are 83% off, and too few are clear for a verdict.", "notes": ["The saddle lies below the separate reactants, which first bind to each other."], "from_the_separate_reactants_to_the_saddle_without_tunnelling": {"enthalpy_at_298_K_kJ_per_mol": {"ωB97M-V": -50.0, "PBE0-D3(BJ)": -64.3, "r²SCAN-D4": -74.0, "ωB97M(2)": -59.5, "CCSD(T)": -60.2}, "agreement": "The 5 values agree on its sign. They span 24 kJ/mol, or 48% of ωB97M-V's.", "its_parts_kJ_per_mol": {"ωB97M-V electronic energy": -47.0, "spin–orbit shift": 0.0, "PBE0-D3(BJ) zero-point energy": 3.9, "heating to 298 K": -6.9}, "PBE0-D3(BJ)_entropy_at_298_K_J_per_mol_K": -123, "ωB97M-V_Gibbs_energy_at_1_bar_kJ_per_mol": {"298 K": -13, "500 K": 12, "700 K": 37}, "D3(BJ)_dispersion's_part_of_PBE0's_value_kJ_per_mol": -4.7}, "saddle_in_PBE0-D3(BJ)": {"imaginary_wavenumber_cm⁻¹": 1011, "breaking": [{"bond": "O–H", "length_Å": 1.149, "order": 0.47}, {"bond": "Ti–H", "length_Å": 1.83, "order": 0.48}], "forming": [{"bond": "H–H", "length_Å": 1.142, "order": 0.33}, {"bond": "Ti–O", "length_Å": 2.002, "order": 0.53}], "moving_hydrogen's_intrinsic_charge_e": 0.28, "centre's_intrinsic_charge_e": 1.17, "atoms_Å": "Ti 0.000 0.000 0.000; H 1.150 -1.224 0.347; H 0.298 1.509 0.685; H -1.160 0.201 1.185; H -1.565 -0.452 -0.834; O -0.030 0.703 -1.875; H -1.009 0.158 -1.623; H -0.212 1.631 -2.046"}}, "rates": {"method": "Transition-state theory for this one path, with no tunnelling or recrossing, for a free precursor molecule in 100 Pa of the co-reactant. It's capped where the step or its reverse would outrun the collisions of hard spheres 5 Å across. Where the two bind by over about 90 kJ/mol, most of the precursor can be held as their complex, and reacts more slowly than this. It's the forward rate alone, in the high-pressure limit, so a small molecule at a reactor's pressure can be far slower, and a surface far faster. The rates aren't checked against measurements, and an error of 10 kJ/mol changes one 8-fold at 300 °C. The methods share their entropies, whose error can be tenfold too, and isn't in the spread.", "200 °C": "In every method it's at the cap that the reactants' meeting sets, 10^7.0 per s, so the energies don't limit it.", "300 °C": "In every method it's at the cap that the reactants' meeting sets, 10^7.0 per s, so the energies don't limit it.", "400 °C": "In every method it's at the cap that the reactants' meeting sets, 10^6.9 per s, so the energies don't limit it."}, "species": [{"species": "TiH4", "name": "titanium tetrahydride", "formula": "H4Ti", "spin": "singlet", "starts_relaxed": {"by the learned potential": 16, "by DFT, until clearly higher": 3}, "in_PBE0-D3(BJ)": {"bonds_to_the_centre": [{"ligand": "H", "count": 4, "distances_Å": {"Ti–H": 1.694}, "bond_order": 0.91, "relaxed_force_constant_N_per_m": 179, "ligand's_intrinsic_charge_e": -0.3}], "angles_degrees": {"H–Ti–H": [109, 110]}, "centre's_charge_e": {"intrinsic": 1.22, "Bader": 1.91}, "dipole_moment_D": 0.01, "highest_filled_level_eV": -8.81, "orbital_gap_eV": 5.99, "zero_point_energy_kJ_per_mol": 58.5, "entropy_at_298_K_J_per_mol_K": 223, "strongest_harmonic_infrared_bands_[cm⁻¹,km/mol]": [[516, 477], [1746, 1404]], "atoms_Å": "Ti 0.000 0.000 0.000; H 1.231 -0.930 -0.698; H 0.522 1.606 0.144; H -0.375 -0.618 1.533; H -1.376 -0.061 -0.985"}}, {"species": "H2O", "name": "water", "formula": "H2O", "smiles": "O", "spin": "singlet"}, {"species": "TiH3(OH)", "name": "trihydrido(hydroxo)titanium", "formula": "H4OTi", "spin": "singlet", "starts_relaxed": {"by the learned potential": 24, "by DFT, until clearly higher": 3}, "in_PBE0-D3(BJ)": {"bonds_to_the_centre": [{"ligand": "H", "count": 3, "distances_Å": {"Ti–H": 1.7}, "bond_order": 0.88, "relaxed_force_constant_N_per_m": 171, "ligand's_intrinsic_charge_e": -0.32}, {"ligand": "OH", "count": 1, "distances_Å": {"Ti–O": 1.736}, "bond_order": 1.19, "relaxed_force_constant_N_per_m": 493, "ligand's_intrinsic_charge_e": -0.3}], "angles_degrees": {"H–Ti–H": [111], "H–Ti–O": [108]}, "centre's_charge_e": {"intrinsic": 1.27, "Bader": 2.02}, "dipole_moment_D": 1.86, "highest_filled_level_eV": -8.41, "orbital_gap_eV": 6.1, "zero_point_energy_kJ_per_mol": 76.9, "entropy_at_298_K_J_per_mol_K": 284, "strongest_harmonic_infrared_bands_[cm⁻¹,km/mol]": [[595, 136], [872, 300], [1737, 940], [1784, 116], [3994, 354]], "atoms_Å": "Ti 0.000 0.000 0.000; H -0.922 -1.346 0.479; H -0.627 0.704 -1.416; H 0.109 1.141 1.257; O 1.606 -0.557 -0.354; H 2.490 -0.854 -0.549"}}, {"species": "H2", "name": "hydrogen", "formula": "H2", "smiles": "[H][H]", "spin": "singlet"}], "run_times": ["search over shapes, conformers and spins, with the learned potential OrbMol-v2, 4 runs (2 to 6 atoms): 10 to 23 s each on 4 vCPUs (AMD EPYC).", "PBE0-D3(BJ) relaxations and vibrations, in the DFT code, 4 runs (2 to 6 atoms): 3 to 112 s each on 4 vCPUs (AMD EPYC).", "single points in four functionals, with PBE0's charges and bond orders, in the DFT code, 5 runs (2 to 8 atoms): 10 to 102 s each on 4 vCPUs (AMD EPYC).", "CCSD(T) in a triple-zeta basis, and MP2 in a quadruple-zeta one, in the DFT code, 3 runs (2 to 5 atoms): 3 to 6 s each on 4 vCPUs (AMD EPYC).", "CCSD(T) in a triple-zeta basis, and MP2 in a quadruple-zeta one, in the DFT code, 2 runs (6 to 8 atoms): 12 to 18 s each on 8 vCPUs (AMD EPYC).", "search for the saddle point, with the learned potential OrbMol-v2 (8 atoms): 80 s on 4 vCPUs (AMD EPYC).", "PBE0-D3(BJ) saddle search and vibrations, in the DFT code (8 atoms): 187 s on 4 vCPUs (AMD EPYC)."]}